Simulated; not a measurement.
{"formula": "Cu3TaSe3S", "space_group": "R3m", "property": "refractive index and optical absorption", "method": {"name": "r²SCAN by independent particles, moved to HSE06's gap, without excitons, local fields, phonons or spin–orbit coupling", "program": "dft", "known_error": "In our tests on 54 crystals with direct gaps over 1.2 eV, it missed the refractive index measured below the gap by 3% on average, while Abbe numbers were about a quarter too high, and absorption near the edge was often only half the measured."}, "notes": ["The onsets share the error of HSE06's gap. In our tests on nine compounds of Cu with an early transition metal, HSE06 was usually too wide, by 0.3 eV on average, and in two such oxides of Ag it was within 0.25.", "Coordinates of k are in the reciprocal axes of the conventional cell.", "The remaining notes are on the crystal's structure and ground state.", "r²SCAN puts Cu's and Ag's filled d levels too high, so such a compound's gap is typically 0.6 to 1.1 eV too narrow, and can close."], "caution": "Some of these results are doubtful; see the notes after them.", "values": {"refractive_index_at_long_wavelengths": 2.58, "electronic_permittivity": 6.65, "refractive_index_at_589_nm": 2.79, "refractive_index_at_589_nm_by_polarisation": {"across c": 2.8, "along c": 2.76}, "birefringence_at_long_wavelengths": 0.035, "birefringence_at_589_nm": 0.045, "abbe_number": null, "onset_of_direct_absorption_at_1_per_μm_eV": 3.12, "onset_above_band_gap_eV": 0.61, "onset_of_direct_absorption_at_10_per_μm_eV": 3.29, "direct_absorption_at_589_nm_per_μm": 0, "efficiency_of_an_ideal_solar_cell_0.5_μm_thick_by_direct_absorption_percent": 2.6}, "structure": {"cell": {"a": 7.89, "c": 9.894}, "sites": [["Cu", "9b", 0.1637, 0.8363, 0], ["Ta", "3a", 0, 0, 0.1703], ["Se", "9b", 0.1689, 0.8311, 0.25], ["S", "3a", 0, 0, 0.9368]], "relaxed_in": "r²SCAN", "starting_structure": "a calculated one from the Materials Project"}, "ground_state": {"method": "r²SCAN", "program": "dft", "energy_above_hull_meV_per_atom": 0, "magnetic_order": "none"}, "notes_on_the_results": {"notes": ["Every transition is moved up by 0.81 eV, which makes the least direct gap 3.10 eV, as in HSE06. The band gap in HSE06 is 2.51 eV, and without phonons nothing is absorbed between the two.", "The transition across r²SCAN's least direct gap, at the zone-boundary point k = (0.5, 0, 0.5), is weak: its Kane energy 2|p|²/m is 0.03 eV, as a mean over polarisations (0.02 across c and 0.05 along c). The first transition at that point whose mean Kane energy is 1 eV or more lies 0.67 eV higher.", "The polarisations' onsets lie close together: their spread, from where one reaches 1 per μm to where all do, is 0.03 eV.", "Up to 10 eV, the mean ε₂, smoothed, has peaks of 11 at 4.6 eV, 6.9 at 5.4 eV, 8.0 at 7.1 eV and 7.0 at 8.5 eV.", "The mean index rises by 0.1986 from 656 to 486 nm, for an Abbe number of 9.0, which doesn't count, since with phonons the crystal would absorb some of that light across its indirect gap.", "Sunlight (AM1.5G) offers 6.1 mA/cm² above the band gap of 2.51 eV, of which a film 500 nm thick on a mirror, with no reflection at its front, absorbs 1.3 by direct transitions. With only the radiative loss of a perfect absorber with that gap, a film's efficiency would be 2.6%. With so indirect a gap a real film also absorbs with a phonon's help, as silicon does, and could be far more efficient."]}, "run_times": {"this_property": ["HSE06 single point with band energies (8 atoms, 54 k-points, bands at 4 k-points): 33 s on 16 vCPUs (AMD EPYC).", "r²SCAN single point with independent-particle optics, 2 runs (8 atoms, 108 k-points): 16 s (1 k-point for the optics, 19 empty bands) and 15 min (39 empty bands) on 4 vCPUs (AMD EPYC).", "Together these used 68 vCPU-minutes."]}}